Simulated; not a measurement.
{"formula": "S2O6I2F2", "space_group": "P2_12_12_1", "property": "band gap", "method": {"name": "HSE06, without phonons or spin–orbit coupling, but for the values that name the coupling", "program": "dft", "known_error": "In our tests on 150 semiconductors to which it gave 1 to 4 eV, HSE06 missed the measured gap by 0.3 eV on average, and was up to about 1 eV too narrow in ionic ones."}, "notes": ["HSE06's band edges were sought on its k-mesh, at points where the ground state's bands lie at or near their edges, and where its own levels pointed to a narrower gap. So a place that symmetry doesn't fix is usually taken from those bands, and is only rough.", "The change that spin–orbit coupling makes to the gap is from HSE06 made self-consistent with it.", "HSE06's band edges weren't searched for again with the coupling, so its gap with that may really be narrower.", "In our tests on 16 gaps under 4 eV, HSE06 with the coupling was 0.2 eV narrower than measured on average, and it can be 1 eV narrower in an ionic crystal.", "Coordinates of k are in the reciprocal axes of the conventional cell."], "caution": "The crystal's structure or ground state is in some doubt; see the notes after the results.", "values": {"band_gap_eV": 3.16, "gap_type": "indirect", "valence_top_at": "Γ", "conduction_bottom_at": "near k = (0.29, 0, 0)", "least_direct_gap_eV": 3.19, "least_direct_gap_at": "near k = (0.25, 0, 0)", "band_gap_with_spin_orbit_eV": 2.98, "least_direct_gap_with_spin_orbit_eV": 3.02}, "structure": {"cell": {"a": 5.308, "b": 11.76, "c": 13.518}, "sites": [["S", "4a", 0.0588, 0.1752, 0.1587], ["S", "4a", 0.1719, 0.6014, 0.9922], ["I", "4a", 0.0646, 0.0413, 0.8375], ["I", "4a", 0.2101, 0.1826, 0.6923], ["O", "4a", 0.0422, 0.2766, 0.2309], ["O", "4a", 0.0077, 0.6635, 0.0565], ["O", "4a", 0.0918, 0.5814, 0.3114], ["O", "4a", 0.0658, 0.408, 0.5205], ["O", "4a", 0.1547, 0.6332, 0.8863], ["O", "4a", 0.1837, 0.8378, 0.6328], ["F", "4a", 0.071, 0.4768, 0.9938], ["F", "4a", 0.0759, 0.7272, 0.434]], "relaxed_in": "r²SCAN+rVV10", "starting_structure": "a calculated one from the Materials Project"}, "ground_state": {"method": "r²SCAN+rVV10", "program": "dft", "energy_above_hull_meV_per_atom": 0, "band_gap_eV": 2.33, "band_gap_with_spin_orbit_eV": 2.18, "magnetic_order": "none"}, "notes_on_the_results": {"notes": ["The remaining notes are on the crystal's structure and ground state.", "The ground state's band edges weren't searched for again with spin–orbit coupling, so its gap with that may be too wide."]}, "run_times": {"this_property": ["HSE06 single point with band energies, 2 runs (48 atoms): 36 s (6 k-points, bands at 3 k-points) and 54 s (8 k-points, bands at 7 k-points) on 32 vCPUs (AMD EPYC).", "HSE06+SOC single point with band energies (48 atoms, 6 k-points, bands at 3 k-points): 5.8 min on 32 vCPUs (AMD EPYC).", "Together these used 3.9 vCPU-hours."]}}